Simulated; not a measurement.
{"series": "Liners between Ru(0001) and Cu(111)", "what_changes": "the liner, which is one sheet, a film of about 1 nm, or a few such films", "about": "These values are gathered from the members' own records, and the series may have further members that aren't given here. A pair of members is compared in the methods that have both. The methods disagree on it if two put it in opposite orders, each by more than any stated margin, and it's otherwise too close to tell if one is within that margin. Signs are counted likewise. A percentage is null where the mean size is within the margin. Agreement between methods doesn't show that they're right.", "quantities": [{"quantity": "the specific resistance at 300 K, in fΩ m²", "methods_and_checks": [{"for": ["7 atomic planes of Ta-terminated rock-salt TaN(111)", "7 atomic planes of Ta-terminated rock-salt TaN(111) | 3 atomic planes of Ru(0001)"], "about": "Landauer transmission at zero bias between perfect leads, by plane-wave DFT, with every method on one structure. The value is 1/G − (1/G₁ + 1/G₂)/2, where G₁ and G₂ are the ballistic conductances of the two leads alone. This method missed its lab check. On sharp joins of 27 pairs of elemental metals, the main method differed from the resistances measured in cold, mostly sputtered multilayers by a factor of 1.8 on average, with 16 too high, and several off by over threefold. A magnet counted by a quarter of the sum of its two spins' resistances. Without the 4 pairs that mix most in those samples the mean factor was 1.6. Where two pairs' measurements differ by over 75%, it ordered them rightly 83% of the time. Through a layer of h-BN it was many orders of magnitude under the one measurement, whose transferred sheet may not have been in clean contact. We found no usable measurement for a conducting liner, a residue or a compound's join."}, {"for": ["about 10 Å of melt-quenched TaN"], "about": "Landauer transmission at zero bias between perfect leads, by plane-wave DFT, with every method on one structure. The value is 1/G − (1/G₁ + 1/G₂)/2, where G₁ and G₂ are the ballistic conductances of the two leads alone. Each quenched film is another random sample. In our first ten, a film's three samples spanned a median 19% in resistance, and 5% (but up to 42%) in rigid work. So a difference of that size between members may be chance, however well the methods agree on it. This method missed its lab check. On sharp joins of 27 pairs of elemental metals, the main method differed from the resistances measured in cold, mostly sputtered multilayers by a factor of 1.8 on average, with 16 too high, and several off by over threefold. A magnet counted by a quarter of the sum of its two spins' resistances. Without the 4 pairs that mix most in those samples the mean factor was 1.6. Where two pairs' measurements differ by over 75%, it ordered them rightly 83% of the time. Through a layer of h-BN it was many orders of magnitude under the one measurement, whose transferred sheet may not have been in clean contact. We found no usable measurement for a conducting liner, a residue or a compound's join."}], "members": [{"member": "7 atomic planes of Ta-terminated rock-salt TaN(111)", "note": "12:9:13 cells of Ru:TaN:Cu, with their closest rows of metal atoms 30° and 14° apart and strains of up to 1.4%. Other forms, in r²SCAN: 1.76 (0.02 J/m² higher). These values are for the TaN's ideal Ta face. The lowest form that we found with N moved out from beneath such a face (2 N at the upper face, where each plane has 9 sites) is 0.29 J/m² lower in r²SCAN (7% of that interface's work). Its resistance in fΩ m² is 2.13 in r²SCAN, 1.99 in PBEsol and 2.2 in LAK.", "r²SCAN": 1.62, "PBEsol": 1.59, "LAK": 1.62}, {"member": "about 10 Å of melt-quenched TaN", "note": "12:13 cells of Ru:Cu, with their closest rows 16° apart and strains of up to 1.4%. The film is disordered, apart from any layering: in its most ordered slice of 16 heavy atoms, the strongest Bragg peak off the normal has 0.80 of a lattice's amplitude, against 0.70 for random places. Of its 32 N atoms, the lower lead bonds to 1 and the upper to 2. Other samples, in r²SCAN: 5.03 (0.33 J/m² higher) and 4.58 (0.36 J/m² higher).", "r²SCAN": 4.76, "PBEsol": 4.4, "LAK": 4.98}, {"member": "7 atomic planes of Ta-terminated rock-salt TaN(111) | 3 atomic planes of Ru(0001)", "note": "12:9:12:13 cells of Ru:TaN:Ru:Cu, with their closest rows of metal atoms 30° and 16° apart and strains of up to 1.4%. Other forms, in r²SCAN: 2.21 (0.03 J/m² higher). These values are for the TaN's ideal Ta face. The lowest form that we found with N moved out from beneath such a face (1 N at the lower face, where each plane has 9 sites) is 0.07 J/m² higher in r²SCAN (1.1% of that interface's work).", "r²SCAN": 2.13, "PBEsol": 2.06, "LAK": 2.16}], "agreement": {"margin": 0.02, "all methods": {"on_each_member's_sign": {"agree": 3, "disagree": 0}, "on_each_pair's_order": {"agree": 3, "disagree": 0}}, "PBEsol against r²SCAN": {"on_each_member's_sign": {"agree": 3, "disagree": 0}, "on_each_pair's_order": {"agree": 3, "disagree": 0}, "mean_difference": -0.153, "mean_absolute_difference_as_percent_of_the_mean_size": 5.4, "mean_absolute_difference_in_changes_between_members_as_percent_of_their_mean_size": 10.5}, "LAK against r²SCAN": {"on_each_member's_sign": {"agree": 3, "disagree": 0}, "on_each_pair's_order": {"agree": 3, "disagree": 0}, "mean_difference": 0.0833, "mean_absolute_difference_as_percent_of_the_mean_size": 2.9, "mean_absolute_difference_in_changes_between_members_as_percent_of_their_mean_size": 7.0}}}, {"quantity": "the work of adhesion (the least, where several interfaces were parted), in J/m²", "methods_and_checks": ["Plane-wave DFT, at 0 K, with the other methods as single points. Works of adhesion missed our lab check, on 12 similar pairs, nearly all with Cu. Clean cells at 0 K differed from the measurements, most of which were made hot, by 99% of their size on average (10 too high)."], "members": [{"member": "7 atomic planes of Ta-terminated rock-salt TaN(111)", "note": "12:9:13 cells of Ru:TaN:Cu, with their closest rows of metal atoms 30° and 14° apart and strains of up to 1.4%. These values are for the TaN's ideal Ta face. The lowest form that we found with N moved out from beneath such a face (2 N at the upper face, where each plane has 9 sites) is 0.29 J/m² lower in r²SCAN (7% of that interface's work). Parting that form where it has such N takes 3.09 J/m² in r²SCAN, counted to bare TaN that keeps the moved N, and not to the ideal bare face, which mostly lies higher.", "r²SCAN": 4.02, "PBEsol": 4.25, "RPBE": 3.27}, {"member": "7 atomic planes of Ta-terminated rock-salt TaN(111) | 3 atomic planes of Ru(0001)", "note": "12:9:12:13 cells of Ru:TaN:Ru:Cu, with their closest rows of metal atoms 30° and 16° apart and strains of up to 1.4%. These values are for the TaN's ideal Ta face. The lowest form that we found with N moved out from beneath such a face (1 N at the lower face, where each plane has 9 sites) is 0.07 J/m² higher in r²SCAN (1.1% of that interface's work).", "r²SCAN": 3.39, "PBEsol": 3.62, "RPBE": 2.61}], "agreement": {"margin": 0.05, "all methods": {"on_each_member's_sign": {"agree": 2, "disagree": 0}, "on_each_pair's_order": {"agree": 1, "disagree": 0}}, "PBEsol against r²SCAN": {"on_each_member's_sign": {"agree": 2, "disagree": 0}, "on_each_pair's_order": {"agree": 1, "disagree": 0}, "mean_difference": 0.23, "mean_absolute_difference_as_percent_of_the_mean_size": 6.2, "mean_absolute_difference_in_changes_between_members_as_percent_of_their_mean_size": 0.0}, "RPBE against r²SCAN": {"on_each_member's_sign": {"agree": 2, "disagree": 0}, "on_each_pair's_order": {"agree": 1, "disagree": 0}, "mean_difference": -0.765, "mean_absolute_difference_as_percent_of_the_mean_size": 20.6, "mean_absolute_difference_in_changes_between_members_as_percent_of_their_mean_size": 4.8}}}]}